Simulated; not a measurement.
{"film": "amorphous In–Zn oxide (In:Zn = 2:1)", "defect": "an oxygen vacancy", "method": "Plane-wave PAW DFT in VASP 6.6.1, with the potentials In_d, Ga_d_GW, Zn, O and H, at 450 eV, in a periodic amorphous cell of about 72 metal atoms, made self-consistent at the one k-point (¼, ¼, ¼). Each run begins with a rough one in PBEsol, which in a charged cell gives a BRMIX warning, as it starts from neutral atoms. Every run is a single point at a structure that r²SCAN relaxed in our DFT code, in a cell that a learned potential had quenched. A defect's structure is a minimum from a search about one site. It needn't be the lowest there, nor its charge the stable one. The cell has one defect for about 100 O, and a uniform background cancels any charge. Its O are matched to the perfect film's by the least movement, which also names any vacant site, and a distance from the defect is from the nearest of that site and its H. The O K edge is the absorption of X-rays by one O's 1s electron, in the dipole approximation, as the mean of three polarisations. The cell is made self-consistent, without spin, with a whole 1s electron or half of one taken from that O and from the cell, in the meta-GGA r²SCAN or LAK. With that density held, the empty levels are found at four special k-points. A line's energy is its level, plus the cost in total energy of the whole hole in the same functional, plus one constant for each method, which puts crystalline ZnO's highest peak at 537.6 eV, the median of seven published spectra, which span 1.1 eV. Lines are Gaussians, 1 eV wide at half height, and there are no vibrations or excitations of a second electron. Everything is for 528 to 548 eV. The edge is where the cross-section first reaches 0.25 Mb, the mean energy is weighted by it, and a peak is a maximum that stands out by 3% of the highest. An initial-state shift is the depth of r²SCAN's 1s level with no hole, less the mean in the perfect cell. For that, the levels of the half of the atoms that lie furthest from the defect are aligned with the perfect cell's. The O is the hydroxyl's, or at a vacancy the one within 4 Å whose level the vacancy changes most, up or down. It's compared with the O at the same site of the perfect film. A film's spectrum would be the mean over all its O. In, Ga and Zn count as bonded to O within 2.65, 2.35 and 2.5 Å, and to H within 2.45, 2.2 and 2.25, and H to O within 1.3.", "film's_making": "The film is modelled by 8 cubic, periodic and stoichiometric cells of 168 atoms, with no surface and no hydrogen of their own. A learned potential cooled each from a melt, at 30 K/ps from 1,900 to 700 K, at no pressure. Most compositions were cooled more slowly, but those like this one then tend to crystallise. r²SCAN relaxed the cells to zero pressure, though a cube keeps a shear stress of about 1 GPa, and aged them: it put a vacancy (neutral, and +2) or a proton at each O, or a hydride beside each metal atom, relaxed, undid that and relaxed again, and kept any form that was over 0.04 eV lower with no O–O or metal–metal bond. A wider search can still find lower ones. A sputtered or ALD film isn't made so, and its structure may differ.", "known_errors": "At three sites in r²SCAN with a whole hole, a 3×3×3 mesh in place of the four k-points changed the cross-section by 1% on average, and moved the edge and peaks by at most 0.1 eV, though a faint peak can come or go. No larger cell was tried, and no second code has repeated a spectrum.", "lab_check": "Six measured peaks of crystalline β-Ga₂O₃, In₂O₃ and Mg(OH)₂ were compared with our nearest ones. On the scale that we had fixed beforehand, from the highest peaks of ZnO and MgO, r²SCAN's with a whole hole were 1.0 eV off on average, or 30% of the peaks' spacing, which misses our bar of 15%. That matched different peaks of MgO, so after seeing the spectra we set the scale here on ZnO alone. On it the miss is 0.5 eV (15%) with a whole hole in either functional, which is no fresh test. Half a hole does as well on the oxides, but gives no separate first peak in the hydroxide. The heights weren't checked, and we found no measured spectrum of a film like these or of a defect.", "series": "O K edges: oxygen vacancies in amorphous In–Zn oxide (In:Zn = 2:1)", "cell": {"name": "cell 6, site 112", "atoms_with_no_defect": "In48 Zn24 O96", "side_Å": 13.01, "film's_density_g/cm³": 6.48}, "charge": "0", "metals_about_the_vacant_site_in_the_perfect_film": "In3", "atoms_within_4_Å_of_the_defect_or_described_below,_by_their_numbers_in_this_cell,_xyz_in_Å": "the vacant site: 0.00 0.00 0.00; In 5: -1.20 -1.03 -0.43; In 26: 1.22 -0.67 1.43; In 31: 0.43 1.88 -0.75; O 144: 1.86 1.25 0.76; O 104: -1.55 2.32 0.01; O 86: -0.16 -2.06 -1.96; O 154: -2.61 0.02 -1.64; O 72: 0.94 -2.84 0.99; O 109: -1.90 -2.23 1.23; O 165: 0.19 -0.58 3.27; O 134: -0.71 2.35 -2.52; Zn 50: 0.94 -3.32 -0.88; Zn 62: -3.30 1.38 -0.40; O 83: 2.39 2.07 -1.83; O 123: 3.59 -0.63 -0.57; In 44: -1.63 0.66 -3.37; Zn 56: -1.28 3.22 1.63; O 156: 0.21 2.74 2.85", "about_this_form": ["In r²SCAN this form's highest filled level lies 0.3 to 0.7 eV under the conduction edge. "], "O": "atom 144", "is": "the most changed O within 4 Å", "neighbours_(and_how_many_O_each_metal_has)": "In at 2.13 Å (6 O), In at 2.13 Å (4 O), In at 2.17 Å (5 O), In at 2.39 Å (6 O)", "from_the_defect_Å": 2.36, "in_the_perfect_film": "In at 2.07 Å (6 O), In at 2.14 Å (5 O), In at 2.23 Å (6 O), In at 2.33 Å (6 O)", "moved_from_there_Å": 0.28, "initial-state_shift_in_r²SCAN_eV": 0.35, "of_which_the_change_from_the_perfect_film_eV": 0.55, "absorption_in_the_perfect_film": {"cross-section_in_Mb_at_every_0.5_eV_from_528_eV": {"r²SCAN, whole hole": "0.00 0.00 0.00 0.00 0.01 0.04 0.10 0.21 0.39 0.67 0.99 1.09 0.94 0.70 0.51 0.44 0.43 0.48 0.61 0.71 0.76 0.83 0.85 0.84 0.77 0.64 0.53 0.48 0.40 0.36 0.35 0.33 0.28 0.26 0.28 0.30 0.33 0.35 0.34 0.33 0.33", "r²SCAN, half a hole": "0.00 0.00 0.00 0.01 0.04 0.09 0.16 0.25 0.41 0.69 0.99 1.13 1.06 0.82 0.59 0.49 0.49 0.59 0.70 0.77 0.85 0.93 0.99 1.04 0.98 0.82 0.72 0.62 0.54 0.50 0.45 0.38 0.33 0.32 0.33 0.36 0.39 0.38 0.37 0.38 0.37", "LAK, whole hole": "0.00 0.00 0.00 0.00 0.01 0.04 0.11 0.22 0.40 0.67 0.95 1.03 0.90 0.70 0.53 0.45 0.43 0.49 0.60 0.67 0.70 0.78 0.81 0.78 0.73 0.61 0.51 0.47 0.40 0.37 0.35 0.33 0.28 0.26 0.28 0.31 0.34 0.35 0.33 0.32 0.32"}, "peaks_in_eV_(and_Mb)": {"r²SCAN, whole hole": "533.4 (1.10), 539.0 (0.85)", "r²SCAN, half a hole": "533.6 (1.13), 539.6 (1.04)", "LAK, whole hole": "533.4 (1.04), 538.9 (0.81), 546.3 (0.35)"}, "edge_eV": {"r²SCAN, whole hole": 531.64, "r²SCAN, half a hole": 531.5, "LAK, whole hole": 531.6}, "mean_energy_eV": {"r²SCAN, whole hole": 538.39, "r²SCAN, half a hole": 538.53, "LAK, whole hole": 538.39}}, "absorption_with_the_defect": {"cross-section_in_Mb_at_every_0.5_eV_from_528_eV": {"r²SCAN, whole hole": "0.00 0.00 0.00 0.00 0.03 0.15 0.37 0.48 0.48 0.56 0.69 0.77 0.83 0.81 0.71 0.59 0.52 0.54 0.62 0.69 0.75 0.79 0.79 0.70 0.59 0.51 0.45 0.42 0.37 0.33 0.31 0.29 0.26 0.26 0.28 0.30 0.30 0.31 0.32 0.34 0.35", "r²SCAN, half a hole": "0.00 0.00 0.01 0.04 0.13 0.31 0.50 0.53 0.54 0.63 0.71 0.82 0.98 0.93 0.77 0.64 0.62 0.67 0.75 0.83 0.88 0.95 0.95 0.86 0.76 0.66 0.60 0.53 0.46 0.42 0.38 0.33 0.31 0.33 0.33 0.33 0.34 0.35 0.36 0.38 0.36", "LAK, whole hole": "0.00 0.00 0.00 0.00 0.04 0.18 0.39 0.45 0.44 0.53 0.66 0.75 0.85 0.84 0.70 0.58 0.53 0.54 0.60 0.65 0.70 0.73 0.73 0.66 0.56 0.50 0.44 0.41 0.37 0.33 0.32 0.29 0.26 0.26 0.28 0.30 0.30 0.31 0.32 0.33 0.34"}, "peaks_in_eV_(and_Mb)": {"r²SCAN, whole hole": "534.2 (0.83), 538.7 (0.79)", "r²SCAN, half a hole": "534.1 (0.99), 538.7 (0.96)", "LAK, whole hole": "534.2 (0.87), 538.7 (0.74)"}, "edge_eV": {"r²SCAN, whole hole": 530.73, "r²SCAN, half a hole": 530.36, "LAK, whole hole": 530.66}, "mean_energy_eV": {"r²SCAN, whole hole": 538.09, "r²SCAN, half a hole": 538.06, "LAK, whole hole": 538.09}}, "change_from_the_perfect_film_eV": {"edge": {"r²SCAN, whole hole": -0.9, "r²SCAN, half a hole": -1.14, "LAK, whole hole": -0.94}, "mean energy": {"r²SCAN, whole hole": -0.3, "r²SCAN, half a hole": -0.48, "LAK, whole hole": -0.3}}, "run_times": ["r²SCAN ground state, with core levels and field gradients, in VASP, 2 runs (167 to 168 atoms): 589 to 608 s each on 16 vCPUs (Intel Xeon).", "r²SCAN single point with a core hole, and its absorption at that density, in VASP, 2 runs (167 to 168 atoms): 1,518 to 2,296 s each on 16 vCPUs (AMD EPYC).", "r²SCAN single point with half a core hole, and its absorption at that density, in VASP, 2 runs (167 to 168 atoms): 2,146 to 2,215 s each on 16 vCPUs (AMD EPYC, Intel Xeon).", "LAK single point with a core hole, and its absorption at that density, in VASP, 2 runs (167 to 168 atoms): 2,317 to 2,427 s each on 16 vCPUs (AMD EPYC).", "LAK ground state, with core levels and field gradients, in VASP, 2 runs (167 to 168 atoms): 734 to 744 s each on 16 vCPUs (AMD EPYC, Intel Xeon)."]}